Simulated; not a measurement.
{"formula": "ScNi12B6", "space_group": "R-3m", "property": "orbital make-up of the electronic states", "method": {"name": "r²SCAN, with Löwdin's projections of the states", "program": "our DFT code", "known_error": "In our tests on 61 crystals, our DFT code and VASP agreed within 0.05 eV on a centre and 1 point on a share nine times in ten, but another choice of orbitals often changes a share by 10 to 60% of itself, and typically moves a centre by 0.1 eV, or by 0.3 for an early metal's d and 0.7 for a metal's p."}, "notes": ["Our DFT code projects the states on free atoms' orbitals, made orthogonal by Löwdin's method, and our own script averages over energy, so counts and shares are approximate.", "A shell's centre is the mean energy of the middle 80% of its filled states, over all its element's atoms, and its marks are the means around their 10% and 90% points. Its count includes its share of the bonds, so a formally empty shell has one too.", "Energies are from the Fermi level, and states are counted down to −12 eV, or −17 for Sc 3d and B 2p. A shell may have gaps between its marks, so its centre is a mean and needn't be a level. Weight in a distant band can pull a mark far out, and the centre too.", "Densities of states are of both spins, and are converged to about 5%, except beside narrow peaks and in dips. Those at the Fermi level are averaged over about 0.1 eV, so beside a steep edge they take in its tail.", "The rest of the states lies in shells that aren't named, such as most elements' outer s, or in no orbital, as between the atoms. Most metals' empty p shells aren't projected on, so their neighbours' counts and shares take in part of that weight.", "The d shell of Sc is wide enough to take in part of the neighbours' states, so its weight in the filled states and at the Fermi level can be too high."], "values": {"filled_shells": {"Sc 3d": {"electrons_per_atom": 1.7, "centre_eV": -2.44, "lower_mark_eV": -6.1, "upper_mark_eV": -0.4}, "Ni 3d": {"electrons_per_atom": 8.8, "centre_eV": -2.54, "lower_mark_eV": -4.9, "upper_mark_eV": -0.9}, "B 2p": {"electrons_per_atom": 2.7, "centre_eV": -4.77, "lower_mark_eV": -7.3, "upper_mark_eV": -2.0}}, "states_at_the_fermi_level_per_eV_per_atom": 0.48, "mean_states_per_eV_per_atom_in_ranges_from_the_fermi_level": {"−1.5 to 0 eV": 0.99, "−0.3 to 0 eV": 0.5, "0 to 0.3 eV": 0.49, "0 to 1.5 eV": 0.42}, "shares_at_the_fermi_level_percent": {"Ni 3d": 68, "B 2p": 17, "Sc 3d": 6, "the rest": 9}, "states_at_the_fermi_level_per_eV_per_atom_of_its_element": {"Sc 3d": 0.59, "Ni 3d": 0.51, "B 2p": 0.25}}, "structure": {"cell": {"a": 9.378, "c": 7.239}, "sites": [["Sc", "3a", 0, 0, 0], ["Ni", "18g", 0.3704, 0, 0.5], ["Ni", "18h", 0.0879, 0.9121, 0.3611], ["B", "18h", 0.1468, 0.8532, 0.6154]], "relaxed_in": "r²SCAN", "starting_structure": "a calculated one from the Alexandria database"}, "ground_state": {"method": "r²SCAN", "program": "our DFT code", "energy_above_hull_meV_per_atom": 20, "magnetic_order": "none"}, "notes_on_the_results": {"notes": ["Within 1.5 eV of the Fermi level the density of states, per eV and atom and averaged over about 0.1 eV, is highest (1.85) at the lower end of that range. Within 1.5 eV of the Fermi level it is lowest (0.18) at +1.45 eV."]}, "run_times": {"this_property": ["Our DFT code, r²SCAN single point with density of states (19 atoms, 7×7×7 k-mesh, 12×12×12 k-mesh for the density of states): 36 s on 16 vCPUs (Intel Xeon)."]}}